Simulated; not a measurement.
{"fragment": "NbCl4", "formula": "NbCl4", "face": "NbSi₂(10-12)", "about": "Part of a network of reactions for the thermal atomic layer deposition of NbSi2 on itself. The slab was cut from the crystal at rev-vdW-DF2's lattice (a = 4.810, c = 6.607 Å), and is 7.6 Å thick, with its lowest 52% of atoms held and Si outermost. In rev-vdW-DF2 it had the lowest surface energy, by only 1 to 3%, of 24 endings of 6 low-index faces that aren't polar, each in its smallest cell, at chemical potentials midway between those of the film's equilibria with its two neighbouring solids. In rev-vdW-DF2's tests of this slab with Cl, CO and an adatom, a finer k-mesh than the energies' moved an energy of adsorption by up to 0.006 eV (0.5%), a wider cell (where the site was the same) by 0.01 eV (1.0%), and more held layers by 0.03 eV (2.5%), where the percentages are of those energies' mean size.", "method": "Plane-wave PAW DFT. rev-vdW-DF2 made the structures and vibrations, from starts that learned potentials proposed, and r²SCAN+rVV10, optB88-vdW and RPBE are single points on those structures. optB88-vdW is close kin to rev-vdW-DF2, so their agreement shows little, and RPBE has no dispersion, so it binds large fragments too weakly. A star marks what is adsorbed. Each fragment is alone in its cell on a clean face, where a film that grows is crowded and rough. Energies are electronic, with no zero-point energy unless they say so. The slab is Nb27Si60, with its lowest 45 atoms held, in a cell of 1.53 nm² by 25 Å, with a dipole correction. Its k-mesh is 2×2 shifted for structures and 3×3 shifted for energies, which are extrapolated from a Gaussian smearing of 0.2 eV. Each energy had a search for lower electronic states. rev-vdW-DF2's also tested for a magnet, and the other methods have spin only where it found one. Free molecules and solids were relaxed in rev-vdW-DF2 too, in cells and meshes of their own, and each method has one cutoff for them and the slab. Atoms count as bonded within 1.22 times the sum of their covalent radii plus 0.1 Å, and hollows of different stacking aren't told apart. Wavenumbers are with the slab held still, so by the reduced mass the stretch of a bond to one of its atoms is too low, by up to about half where that atom is much the lighter.", "search": "The learned potential PET-MAD relaxed 112 starts, which were made by docking it at random sites. It then tried 96 changes to the lowest. Another learned potential relaxed 144 more starts. DFT relaxed 3 of the proposed structures.", "known_errors": ["Against 9 binding energies of H, O and small molecules on Ru, Rh and Ir, derived from measurements, the mean absolute error was 0.33 eV (29% of the mean size) in rev-vdW-DF2, 0.49 (43%) in r²SCAN+rVV10, 0.33 (29%) in optB88-vdW and 0.29 (25%) in RPBE. In rev-vdW-DF2, all of them were too strong. RPBE's error is mostly that of NH₃ and two alkanes, which it binds too weakly or not at all. In rev-vdW-DF2, 7 differences between them of over 0.2 eV (0.61 on average) were 25% off, and 100% had the right sign. So rev-vdW-DF2 missed our pass mark (0.2 eV and 25%, with differences under 50% off and 85% right in sign). Trends between faces are barely tested. No measured case had a halogen, a precursor or a large ligand, or was on Mo or a compound.", "In all 26 whole reactions that were checked against tabulated enthalpies (of metal halides, carbonyls and RuO₄), all four methods put the way from the gaseous precursor to the film too far uphill, by a mean 1.6 to 1.9 eV a molecule (47% to 57% of the mean size). Their spread doesn't show this error, and how it's shared among the steps is unknown.", "A random 75 early fragments were searched again, about three times as hard and from another seed. In rev-vdW-DF2 that found a state over 0.1 eV lower (3% of a mean formation energy) in 6 of them, by at most 0.8 eV. The larger ones among them had had about 50 to 65 starts on PET-MAD, where later ones have 112."], "first_starts_that_became_something_else_on_PET-MAD": {"NbCl3* + Cl*": 19}, "adsorption_energy_eV": {"reaction": "NbCl4(g) → NbCl4*", "unpaired_electrons_in_the_gas": 1, "rev-vdW-DF2": -2.91, "r²SCAN+rVV10": -2.84, "optB88-vdW": -2.73, "RPBE": -1.24, "range": "1.67 eV, 69% of their mean size (0.18 eV without RPBE)", "signs": "agree"}, "formation_energy_eV": {"reaction": "Nb(solid) + 4 HCl(g) → NbCl4* + 2 H2(g)", "rev-vdW-DF2": -5.31, "r²SCAN+rVV10": -5.58, "optB88-vdW": -5.44, "RPBE": -3.79, "range": "1.79 eV, 36% of their mean size (0.27 eV without RPBE)", "signs": "agree"}, "desorption": {"about": "Whole, by detailed balance with an ideal gas, assuming that every collision sticks with no barrier, on 15 sites a nm². It may react sooner. The adsorbate's atoms vibrate harmonically on a rigid slab, with imaginary modes and those under 50 cm⁻¹ raised to that, which understates the entropy of what is loosely bound.", "°C": [200, 300, 400], "rev-vdW-DF2_zero_point_change_on_adsorbing_eV": 0.02, "free_energy_of_adsorption_at_10_Pa_eV": {"rev-vdW-DF2": [-1.43, -1.13, -0.84], "r²SCAN+rVV10": [-1.36, -1.06, -0.77], "optB88-vdW": [-1.25, -0.95, -0.66], "RPBE": [0.24, 0.53, 0.82]}, "log10_rate_constant_per_s": {"rev-vdW-DF2": [-11.5, -6.3, -2.6], "r²SCAN+rVV10": [-10.8, -5.7, -2.1], "optB88-vdW": [-9.6, -4.7, -1.3], "RPBE": [6.2, 8.4, 9.8], "range": [17.7, 14.7, 12.4], "range_without_RPBE": [1.9, 1.6, 1.3]}}, "in_rev-vdW-DF2": {"bonded": "Nb to 2 Nb and 5 Si; Cl to 1 Si (×2); Cl to 1 Nb (×2)", "bonds_to_the_slab_Å": {"Nb1–Si(s)": [2.54, 2.54, 2.79, 2.84, 3.02], "Nb1–Nb(s)": [3.07, 3.15], "Cl2–Si(s)": [2.23], "Cl3–Nb(s)": [2.61], "Cl4–Si(s)": [2.24], "Cl5–Nb(s)": [2.61]}, "own_bonds_Å": {"Nb1–Cl2": 2.8, "Nb1–Cl3": 2.58, "Nb1–Cl4": 2.77, "Nb1–Cl5": 2.59}, "bader_charge_e": -1.32, "bader_charges_e": {"Nb1": 1.22, "Cl2": -0.68, "Cl3": -0.6, "Cl4": -0.67, "Cl5": -0.6}, "work_function_eV": {"clean": 4.98, "with_it": 5.19}, "d_band_centre_of_the_bonded_atoms_when_clean_eV": 0.64, "largest_move_of_a_slab_atom_Å": 0.36, "wavenumbers_cm-1": "70 85 98 103 109 126 149 165 169 181 196 228 241 253 256", "poses_and_their_eV_above_it_on_the_structures_mesh": [["Nb to 2 Nb and 5 Si; Cl to 1 Si (×2); Cl to 1 Nb (×2)", 0.0], ["Nb to 2 Nb and 4 Si; Cl to 1 Nb; Cl to 1 Nb and 1 Si; Cl to 1 Si", 0.04], ["Nb to 3 Nb and 3 Si; Cl to 1 Nb (×3)", 0.37]], "structure_Å": "Nb1 0.00 0.00 0.96; Cl2 2.49 0.17 2.22; Cl3 0.18 2.41 1.89; Cl4 0.14 -2.52 2.11; Cl5 -2.33 -0.57 1.95; Si(s) -0.14 -0.04 -1.57; Nb(s) -2.53 -1.02 -0.61; Nb(s) 0.69 2.51 -0.67; Si(s) 1.68 -1.52 -0.67; Si(s) -0.69 -2.79 0.05; Si(s) 2.58 0.82 0.09; Si(s) -1.81 1.46 -0.07"}, "run_times": ["a search for a fragment's poses with the learned potential PET-MAD (92 atoms): 886 s on 16 vCPUs (AMD EPYC).", "relaxations with a learned potential, and not DFT (92 atoms): 23 s on one shared H100.", "rev-vdW-DF2 relaxation of a slab, 4 runs (87 to 92 atoms): 33 to 164 s each on 16 vCPUs (AMD EPYC).", "rev-vdW-DF2 single point on a slab, with a search for lower electronic states, 4 runs (87 to 92 atoms): 16 to 341 s each on 16 vCPUs (AMD EPYC).", "r²SCAN+rVV10 single point on a slab, with a search for lower electronic states, 2 runs (87 to 92 atoms): 89 to 166 s each on 16 vCPUs (AMD EPYC).", "optB88-vdW single point on a slab, with a search for lower electronic states, 2 runs (87 to 92 atoms): 48 to 60 s each on 16 vCPUs (AMD EPYC).", "RPBE single point on a slab, with a search for lower electronic states, 2 runs (87 to 92 atoms): 24 to 45 s each on 16 vCPUs (AMD EPYC).", "rev-vdW-DF2 force constants of an adsorbate by finite differences in the DFT code (92 atoms): 525 s on 16 vCPUs (AMD EPYC)."]}